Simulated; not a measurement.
{"formula": "La5PtIn2", "space_group": "Pbam", "property": "optical response and colour of a metal", "method": {"name": "r²SCAN", "program": "dft", "known_error": "In our tests on 21 metals, its reflectance near 633 nm missed the measured one by 4 percentage points in the median, but by 19 to 28 in copper, TiN and AuAl₂, and in an earlier test by 38 in VN."}, "notes": ["The spectrum is that of independent particles, without local fields or spin–orbit coupling. The free electrons' damping isn't calculated, but taken as 0.1 eV. The transitions between bands are smeared by 0.1 eV, and their lifetimes, which would smooth peaks and dips, are left out.", "A reflectance is a flat surface's at normal incidence, and the colour is that of its mirror reflection in daylight. They and ε are means over polarisations. The film is free-standing and has that mean ε, and the sunlight is AM1.5G. The sphere is far smaller than the wavelength, and a value for a range is a mean over photon energy.", "r²SCAN misplaces the f levels of La, so the transitions from or to them are unreliable.", "The lowest plasmon is taken as the first energy at which ε₁ rises through zero with an ε₂ under 2, or under 5 if that zero is sharp. The strongest peak of energy loss can lie far higher. Over 8 eV ε₁ often grazes zero, so the plasmon can be many eV wide, and another zero could have counted. Its energy hasn't been tested against measurement."], "values": {"unscreened_plasma_energy_of_free_electrons_eV": 1.98, "least_unscreened_plasma_energy_over_polarisations_eV": 1.8, "polarisation_of_plasmon_and_onset": "along c", "lowest_plasmon_eV": 11.59, "interband_onset_eV": null, "reflectance_percent": {"450 nm": 52, "550 nm": 57, "633 nm": 57, "650 nm": 57}, "permittivity_at_633_nm": {"ε1": -4.4, "ε2": 18}, "interband_ε2": {"0.5 eV": 76, "0.75 eV": 52, "1 eV": 36, "1.25 eV": 28, "1.5 eV": 22, "2 eV": 17, "3 eV": 6.7, "5 eV": 6.7}, "plasmonic_quality_−ε1/ε2_at_633_nm": 0.25, "colour_CIELAB": {"L*": 80, "a*": -2, "b*": 5, "C*": 5}, "sunlight_absorbed_by_an_opaque_piece_percent": 41, "daylight_through_a_10_nm_film_percent": 29, "width_of_hyperbolic_range_eV": 0.0, "absorption_of_a_small_sphere_in_water_um2_per_um3": {"400 to 700 nm": 25, "700 to 1350 nm": 5.8}, "mean_interband_ε2_from_800_to_2500_nm": 40}, "structure": {"cell": {"a": 8.066, "b": 12.935, "c": 4.994}, "sites": [["La", "2a", 0, 0, 0], ["La", "4g", 0.1333, 0.2953, 0], ["La", "4h", 0.1845, 0.5735, 0.5], ["Pt", "2c", 0, 0.5, 0], ["In", "4h", 0.0834, 0.8338, 0.5]], "relaxed_in": "r²SCAN", "starting_structure": "a calculated one from the Alexandria database"}, "ground_state": {"method": "r²SCAN", "program": "dft", "energy_above_hull_meV_per_atom": 23, "magnetic_order": "none"}, "notes_on_the_results": {"notes": ["The free electrons' plasma energy is 1.98 eV (1.9 along a, 1.8 along b and 2.3 along c). The plasmon is given for light polarised along c, where the crystal conducts best. That polarisation's ε₁ first rises through zero at 2.95 eV, but with an ε₂ of 6.3 that is too damped to count as a plasmon. The lowest zero that is sharp, or has little loss, is the plasmon at 11.59 eV.", "Up to 8 eV, the mean ε₂ of the transitions between bands has a local peak of 8.5 at 4.2 eV. For light polarised along c, the ε₂ of the transitions between bands is already over 1 at 0.3 eV, the lowest energy that is looked at, so no onset is given. A clear window, in which it stays under 1 just above the plasmon, is looked for only where the plasmon lies under 5 eV.", "At 633 nm, depending on the polarisation, it reflects 59% along a, 59% along b and 52% along c, a contrast of 7 points.", "The absorption of a small sphere of it in water has no strong, clear peak between 0.5 and 5 eV, but rises to 63 μm² per μm³ by 5 eV. The sphere's plasmon needs ε₁ near −3.5 and a small ε₂.", "From 2.96 eV to 4.33 eV, ε₁ is negative for one polarisation and positive for another, and that is the widest of several such stretches. But to count as hyperbolic it has to be larger in size than ε₂ in both, and no such range is 0.05 eV wide. Within that stretch it comes nearest at 3.25 eV, where ε is −1.6 + 6.7i along a, −0.98 + 5.4i along b and 1.7 + 7.0i along c."]}, "run_times": {"this_property": ["r²SCAN single point with independent-particle optics (16 atoms, 126 k-points, 63-point k-mesh for the optics, 369 bands, k·p interpolation between the k-points): 86 s on 16 vCPUs (AMD EPYC)."]}}